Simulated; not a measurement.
{"formula": "Rb2NaTlBr4", "space_group": "P2/m", "property": "effective masses", "method": {"name": "r²SCAN+rVV10 without spin–orbit coupling or phonons, as the bare bands' conductivity masses, averaged over each edge's carriers at 300 K", "program": "The DFT code and BoltzTraP2 26.3.1", "known_error": "Without spin–orbit coupling, masses in compounds of Tl, Pb, Bi, Po or At can be far off, and in our tests on two lead chalcogenides were about four times the measured ones or more."}, "notes": ["A carrier's mass is the harmonic mean over directions.", "The distance to the next band is the least at one k-point, among the states within 0.1 eV of the edge.", "Spin–orbit coupling on its heavy atoms can change the masses markedly.", "Coordinates of k are in the reciprocal axes of the conventional cell.", "The remaining notes are on the crystal's structure and ground state.", "Without spin–orbit coupling, the gap in r²SCAN+rVV10 of a halide of Tl or Pb is typically about 10% too narrow.", "With spin–orbit coupling a gap in r²SCAN+rVV10 is usually too narrow, so it needn't be nearer the real one than the gap without."], "structure": {"cell": {"a": 8.007, "b": 4.625, "c": 8.117, "beta": 109.11}, "sites": [["Rb", "1a", 0, 0, 0], ["Rb", "1f", 0, 0.5, 0.5], ["Na", "1e", 0.5, 0.5, 0], ["Tl", "1g", 0.5, 0, 0.5], ["Br", "2m", 0.2776, 0, 0.7734], ["Br", "2n", 0.2699, 0.5, 0.2386]], "relaxed_in": "r²SCAN+rVV10", "starting_structure": "a calculated one from the Alexandria database"}, "values": {"electron_mass_mₑ": 0.65, "electron_masses_by_direction_mₑ": {"along b": 0.47, "at 2° from c": 0.54, "at 2° from the normal to the bc plane": 1.5}, "electron_density_of_states_mass_mₑ": 0.7, "effective_density_of_conduction_states_at_300_K_per_cm3": 1.5e+19, "conduction_bottom_at": "zone-boundary point k = (0.5, 0, 0)", "distance_to_the_next_conduction_band_eV": 0.94, "hole_mass_mₑ": 2.0, "hole_masses_by_direction_mₑ": {"at 9° from c": 1.1, "along b": 3.0, "at 9° from the normal to the bc plane": 3.9}, "hole_density_of_states_mass_mₑ": 2.4, "effective_density_of_valence_states_at_300_K_per_cm3": 9.6e+19, "valence_top_at": "zone-boundary point k = (0, 0, 0.5)", "distance_to_the_next_valence_band_eV": 0.91}, "ground_state": {"method": "r²SCAN+rVV10", "program": "dft", "energy_above_hull_meV_per_atom": 38, "magnetic_order": "none"}, "run_times": {"this_property": ["r²SCAN+rVV10 single point with band energies, 5 runs (8 atoms, 32 k-points): from 4 s (bands at 287 k-points) to 32 s (bands at 320 k-points) on 16 vCPUs, summing to 57 s.", "BoltzTraP2, band interpolation and Boltzmann transport (8 atoms, 2 bands, 567 irreducible k-points): 4 s on 4 vCPUs (Intel Xeon).", "Together these used 15 vCPU-minutes."]}}